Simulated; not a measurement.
{"formula": "WFeAl", "space_group": "I4mm", "property": "electric field gradients and quadrupole couplings", "method": {"name": "r²SCAN", "program": "dft", "known_error": "In our tests on 74 crystals, none a known magnet or with a U, 83 quadrupole couplings lay typically 10% from the measured ones, but small ones can be far off, and in four salts with nearly degenerate d orbitals Fe's Mössbauer splittings were mostly 1.6 to 3 times too large."}, "notes": ["The gradients are for atoms at rest. Vzz is the tensor's principal value of largest size. A coupling is the size of eQVzz/h, for the isotope's tabulated quadrupole moment Q (Stone, IAEA, INDC(NDS)-0833, 2021).", "Spin–orbit coupling is left out, which can move the gradients at and beside W. In our tests it moved some heavy elements' by next to nothing, and Bi's in Bi₂Se₃ by over half.", "We haven't compared a gradient at W with measurement, so the known error doesn't cover it.", "The gradients are those of the magnetic state, whose order, uneven filling of the orbitals or slight distortion can give a site a gradient or an asymmetry that the structure's symmetry forbids. Where it makes a site's atoms differ, the largest is given. An NQR line leaves out the hyperfine field of that order, which would split it.", "The remaining notes are on the crystal's structure and ground state.", "r²SCAN puts the magnetic metals Cr, Fe and Co too low in energy beside many of their compounds, so one that has been made can seem unstable, most of all where that element is among its competing phases.", "r²SCAN can give a metal moments that are too large, or that the real one lacks, and can choose the wrong order."], "caution": "Some of these results are doubtful; see the notes after them.", "values": {"sites": {"W": {"Vzz_1e21_V_per_m2": 11.5, "asymmetry": 0.07}, "Fe": {"Vzz_1e21_V_per_m2": -0.35, "asymmetry": 0.31}, "Al": {"Vzz_1e21_V_per_m2": -0.74, "asymmetry": 0.01, "Vzz_axis": "along c", "isotope": "27Al", "quadrupole_coupling_size_MHz": 2.63, "highest_NQR_line_MHz": 0.788}}}, "structure": {"cell": {"a": 2.873, "c": 9.778}, "sites": [["W", "2a", 0, 0, 0], ["Fe", "2a", 0, 0, 0.3412], ["Al", "2a", 0, 0, 0.6908]], "relaxed_in": "r²SCAN", "starting_structure": "a calculated one from the Alexandria database"}, "ground_state": {"method": "r²SCAN", "program": "dft", "energy_above_hull_meV_per_atom": 117, "magnetic_order": "antiferromagnetic"}, "notes_on_the_results": {"notes": ["By Löwdin's projections, Al's p orbital along the axis of Vzz holds 0.90 electrons, and the two across it 0.80 each on average. These counts move charge from anions to cations, so they compare only between sites with like neighbours, and to about 0.03 electron. In our tests an imbalance of under 0.2 electron followed the gradient poorly.", "At W and Fe, a coarser mesh of k-points may change the gradient by up to a quarter, or by 0.04 × 10²¹ V/m² where it is small."]}, "run_times": {"this_property": ["r²SCAN single point with electric field gradients, 2 runs (6 atoms, spin-polarised): 22 s (2,304 k-points) and 86 s (4,800 k-points) on 16 vCPUs.", "r²SCAN single point (6 atoms, 1,050 k-points, spin-polarised): 75 s on 4 vCPUs (Intel Xeon).", "Together these used 34 vCPU-minutes."]}}